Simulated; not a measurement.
{"material": "amorphous Al₇₆Mg₂₄ oxide", "nominal_atomic_percent": {"Al": 31.93, "Mg": 10.08, "O": 57.98}, "how_its_cells_were_made": "The learned potential PET-MAD-S 1.6 cooled 6 melts of about 100 atoms (starting temperature 3100 to 3500 K) at 68 to 76 K/ps, with its pressure corrected to DFT's, to 45% of their starting temperature, and then to 300 K in a few ps. VASP, in r²SCAN+rVV10 without spin, then relaxed each glass's atoms and volume at 0 K. Springs kept the hot anions from pairing. So fast a quench leaves more disorder than a real glass has, and the composition may really crystallise or unmix.", "cell": "Number 3 of 6. One cell's values scatter about the glass's.", "atoms_in_the_cell": {"Al": 32, "Mg": 10, "O": 58}, "structure": {"method": "A learned potential's quench, last relaxed in r²SCAN+rVV10 by our DFT code.", "cubic_cell_side_angstrom": 10.396, "positions_angstrom": {"Al": [[2.79, 8.31, 2.48], [5.57, 3.63, 10.07], [5.2, 8.26, 7.22], [3.88, 2.39, 8.4], [6.22, 7.42, 2.01], [6.23, 2.68, 7.03], [2.89, 2.74, 2.61], [3.59, 4.48, 4.92], [3.84, 0.33, 0.56], [2.35, 8.87, 5.54], [7.96, 2.79, 1.01], [8.74, 8.29, 8.38], [5.13, 9.44, 4.28], [1.26, 6.11, 4.07], [6.43, 5.94, 8.2], [1.24, 1.45, 9.52], [7.41, 10.33, 6.09], [0.33, 6.64, 8.83], [3.41, 6.29, 7.39], [8.73, 0.23, 3.03], [9.74, 3.78, 9.06], [8.65, 5.07, 3.21], [3.95, 1.45, 5.26], [6.07, 5.08, 5.56], [2.23, 4.38, 9.37], [1.14, 3.72, 6.53], [9.64, 9.52, 0.28], [0.15, 2.54, 3.9], [6.48, 9.76, 10.02], [1.14, 0.8, 6.47], [3.24, 5.61, 1.58], [10.03, 8.25, 5.93]], "Mg": [[1.17, 0.31, 2.07], [7.26, 7.46, 4.92], [7.99, 5.95, 0.16], [8.43, 4.02, 5.92], [5.66, 4.79, 2.37], [4.72, 7.78, 10.15], [9.95, 7.97, 2.92], [6.65, 1.85, 3.73], [8.76, 1.07, 8.43], [0.4, 4.54, 1.3]], "O": [[1.2, 3.24, 2.65], [6.1, 8.25, 3.5], [3.0, 1.12, 9.46], [1.17, 8.82, 2.35], [6.43, 3.19, 5.21], [10.12, 8.12, 9.7], [4.54, 2.06, 6.75], [5.7, 2.49, 8.76], [7.73, 0.33, 4.44], [9.95, 3.98, 7.3], [9.81, 5.4, 9.73], [4.71, 6.68, 8.52], [3.44, 7.95, 6.68], [3.44, 8.89, 4.04], [7.94, 1.52, 2.18], [6.47, 5.06, 9.75], [9.26, 3.64, 4.2], [4.76, 6.49, 1.41], [0.82, 2.27, 5.55], [10.24, 5.97, 3.01], [0.74, 9.56, 6.16], [0.88, 3.21, 9.89], [10.32, 0.88, 3.42], [7.39, 6.11, 2.16], [5.85, 9.4, 5.94], [2.92, 1.18, 1.84], [1.89, 5.88, 8.28], [7.67, 5.53, 4.72], [2.3, 3.26, 7.77], [4.16, 4.98, 6.49], [5.03, 0.77, 4.06], [6.27, 3.3, 1.26], [6.17, 6.84, 6.49], [3.35, 2.82, 4.34], [2.54, 6.53, 2.91], [0.39, 0.44, 0.28], [3.54, 8.97, 0.97], [1.17, 7.51, 5.07], [6.48, 8.3, 0.58], [8.96, 9.3, 1.87], [2.78, 0.31, 5.88], [7.64, 7.06, 8.83], [0.36, 1.13, 8.03], [8.59, 2.62, 9.71], [7.51, 1.43, 7.01], [8.25, 9.88, 9.54], [3.81, 4.06, 2.03], [1.97, 5.44, 0.43], [4.97, 5.24, 4.14], [6.85, 4.47, 7.18], [3.84, 3.79, 9.67], [5.53, 0.55, 0.43], [9.94, 7.23, 7.38], [8.88, 4.17, 1.59], [1.8, 4.83, 5.2], [8.99, 8.16, 4.55], [8.55, 9.29, 6.93], [5.48, 9.17, 8.68]]}}, "density": {"method": "The volume that VASP's r²SCAN+rVV10 gave after the learned potential's quench.", "known_error": "It was 4% from the measured density (root mean square) in 45 oxide glasses and dense films.", "g_per_cm3": 3.01}, "thermal_conductivity": {"method": "Calculated by the harmonic theory of Allen and Feldman, in r²SCAN+rVV10 without spin, by our plane-wave PAW DFT code. That relaxed the cell's atoms again at its volume, to 0.003 eV/Å, and found its force constants by perturbation theory, at 500 eV and Γ. They were interpolated to 4×4×4 wavevectors, with the long-ranged forces of the Born charges. A mode's diffusivity sums its couplings to the others by the heat flux, and we gave that sum's delta function a Gaussian's standard deviation of 1.5 meV, which is four spacings of the lower half of the modes. The modes have Bose–Einstein statistics, and the structure is frozen at every temperature. Anharmonicity, the long free paths of sound waves, any electrons' heat and a film's interfaces are left out.", "known_error": "It usually reads low, and it failed its check on films. For about 55 bulk oxide glasses at room temperature, it gave a median 0.8 of the measured value, and 0.65 to 1.1 for eight in ten. About a quarter of those were measured as diffusivities, which we multiplied by our own heat capacities. For 19 oxide and nitride films the median was 0.8 too, but that range was 0.5 to 1.6, and it predicted the changes between one laboratory's films no better than assuming none. In–Zn and In–Ga–Zn oxides read 0.45 to 0.75, and no oxide of Hf or Zr could be checked. Other temperatures are nearly unchecked, and the cold values can be much lower still, as Si₃N₄'s was at 100 K.", "at_300_k_w_per_m_k": 1.5, "along_x_y_and_z_at_300_k_w_per_m_k": [1.54, 1.45, 1.52], "by_temperature_w_per_m_k": {"100 K": 0.588, "150 K": 0.93, "200 K": 1.19, "250 K": 1.37, "300 K": 1.5, "400 K": 1.67, "500 K": 1.76, "600 K": 1.82}}, "dielectric_response": {"method": "Perturbation theory in r²SCAN+rVV10 by our DFT code, on a shifted 2×2×2 mesh, with the ions' part from the harmonic modes at Γ. One soft mode can dominate that part in a cell.", "known_error": "These weren't themselves checked against measurements. In 356 oxide cells both constants were a median 2% above those of a method in VASP, whose static constant erred by about 25% against measured oxides. That one was 1.6 to 1.8 times too high for five of nine films with much La or Zr, and only 0.4 to 0.6 of the four highest measured constants, those of Nb₂O₅, SrTa₂O₆, LaLuO₃ and a bismuth borate.", "electronic_dielectric_constant": 2.76, "static_dielectric_constant": 7.91, "mean_born_charges_e": {"Al": 2.67, "Mg": 1.99, "O": -1.82}}, "run_times": ["r²SCAN+rVV10 relaxation, perturbation theory with a field and Allen–Feldman sums in our DFT code (100 atoms): 341 s on 16 vCPUs (AMD EPYC)."]}